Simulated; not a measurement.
{"formula": "Hf4BSe5", "space_group": "C2/m", "property": "Bader charges", "method": {"name": "r²SCAN, with Bader's analysis of the density", "program": "our DFT code", "known_error": "In our tests on over 100 crystals, our DFT code's and VASP's mean charges of an element differed by 0.01 e in the median, and by about 0.3 e at most, in perchlorates, where our DFT code's match a calculation with all the electrons."}, "notes": ["Sites are numbered by element in the order of the structure's list, and are given only where an element's atoms differ by 0.05 e or more.", "A Bader charge is not an oxidation state: in a salt it's usually smaller, and in an alloy it also counts how the atoms share the space.", "Our own script averages the atoms' charges, and gives any maximum of the density on a bond between two like atoms of a non-metal or metalloid to those atoms.", "Electrons between the atoms, as in an electride, count as an atom's unless the density has a maximum there.", "The values leave out spin–orbit coupling."], "structure": {"cell": {"a": 16.208, "b": 3.645, "c": 7.433, "beta": 102.44}, "sites": [["Hf", "4i", 0.1514, 0, 0.0759], ["Hf", "4i", 0.5001, 0, 0.2246], ["B", "2a", 0, 0, 0], ["Se", "2c", 0, 0, 0.5], ["Se", "4i", 0.3303, 0, 0.1774], ["Se", "4i", 0.3344, 0, 0.665]], "relaxed_in": "r²SCAN", "starting_structure": "a calculated one from the Alexandria database"}, "values": {"mean_charges_e": {"Hf": 1.92, "B": -2.21, "Se": -1.1}, "charges_of_unlike_sites_e": {"Se1": -1.14, "Se2": -1.14, "Se3": -1.03}, "mean_basin_volumes_Å3": {"Hf": 13.3, "B": 18.2, "Se": 28.6}}, "ground_state": {"method": "r²SCAN", "program": "our DFT code", "energy_above_hull_meV_per_atom": 39, "magnetic_order": "none"}, "run_times": {"this_property": ["Our DFT code, r²SCAN single point with Bader charges (10 atoms, 450 k-points): 20 s on 16 vCPUs (AMD EPYC)."]}}